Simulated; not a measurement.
{"formula": "SmRh2Si2", "space_group": "I4/mmm", "property": "Bader charges", "method": {"name": "r²SCAN, with Bader's analysis of the density", "program": "our DFT code", "known_error": "In our tests on ten compounds of lanthanides with 4f in the core, our DFT code's charge on the lanthanide was 0.03 to 0.08 e higher than VASP's, and no other element's differed by more."}, "notes": ["A Bader charge is not an oxidation state: in a salt it's usually smaller, and in an alloy it also counts how the atoms share the space.", "Our own script averages the atoms' charges, and gives any maximum of the density on a bond between two like atoms of a non-metal or metalloid to those atoms.", "Electrons between the atoms, as in an electride, count as an atom's unless the density has a maximum there.", "The remaining notes are on the crystal's structure and ground state.", "Sm is calculated as trivalent, with its 4f electrons held in the core, so their moment and levels are left out. Its PAW file is pslibrary's, regenerated with an added f projector that was set by agreement with VASP."], "structure": {"cell": {"a": 4.066, "c": 10.057}, "sites": [["Sm", "2a", 0, 0, 0], ["Rh", "4d", 0, 0.5, 0.25], ["Si", "4e", 0, 0, 0.3759]], "relaxed_in": "r²SCAN", "starting_structure": "a calculated one from the Materials Project"}, "values": {"mean_charges_e": {"Sm": 1.62, "Rh": -1.01, "Si": 0.2}, "mean_basin_volumes_Å3": {"Sm": 17.3, "Rh": 18.7, "Si": 14.3}}, "ground_state": {"method": "r²SCAN", "program": "our DFT code", "energy_above_hull_meV_per_atom": 0, "magnetic_order_without_4f_moments": "none"}, "run_times": {"this_property": ["Our DFT code, r²SCAN single point with Bader charges (5 atoms, 1,125 k-points): 14 s on 4 vCPUs (AMD EPYC)."]}}